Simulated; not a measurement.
{"formula": "Mg3WO6", "space_group": "R-3", "property": "Seebeck coefficient against doping and temperature", "of": {"carriers": "holes"}, "method": {"name": "Boltzmann equation at a constant relaxation time, on HSE06's bands with spin–orbit coupling, as our own script fitted them to its levels and r²SCAN's", "program": "The DFT code and BoltzTraP2 26.3.1"}, "notes": ["BoltzTraP2 interpolated the bands from 124 k-points that symmetry leaves distinct, and misses further points near the edges by about 3 meV.", "Each mass is that of one parabolic band with as many holes and the same conductivity or Seebeck coefficient.", "The values without an axis are for grains of all orientations side by side.", "While one sign of carrier conducts, the coefficient depends on how the relaxation time changes with energy, and not on its length. The second set of values has scattering in proportion to the density of states, which in doped crystals missed measurements by more, nearly always falling short, and sometimes had the wrong sign.", "Doping only moves the Fermi level in the static crystal's bands, which is crude at 10²¹ per cm³. Phonon drag and polarons are left out, and whether the crystal can be so doped or so heated isn't calculated.", "The remaining notes are on the crystal's structure and ground state.", "In a wide-gap oxide of Ti, V, Nb, Ta, Mo or W, the gap in r²SCAN is typically 0 to 15% below the measured edge of absorption, by our tests.", "With spin–orbit coupling a gap in r²SCAN is usually too narrow, so it needn't be nearer the real one than the gap without."], "caution": "Some of these results are doubtful; see the notes after them.", "structure": {"cell": {"a": 8.619, "c": 10.155}, "sites": [["Mg", "18f", 0.0423, 0.2698, 0.2075], ["W", "3a", 0, 0, 0], ["W", "3b", 0, 0, 0.5], ["O", "18f", 0.0211, 0.1862, 0.8859], ["O", "18f", 0.0248, 0.1979, 0.3974]], "relaxed_in": "r²SCAN", "starting_structure": "a calculated one from the Alexandria database"}, "values": {"net_doping_per_cm3": [1e+18, 1e+19, 1e+20, 1e+21], "seebeck_coefficient_microvolt_per_K": {"300 K": [784, 585, 386, 181], "600 K": [814, 615, 416, 214], "900 K": [844, 646, 447, 248]}, "seebeck_coefficient_with_scattering_by_density_of_states_microvolt_per_K": {"300 K": [779, 581, 382, 179], "600 K": [806, 607, 408, 205], "900 K": [825, 627, 428, 227]}, "seebeck_coefficient_by_axis_microvolt_per_K": {"a": {"300 K": [794, 596, 396, 190], "600 K": [820, 622, 423, 220], "900 K": [849, 651, 452, 253]}, "c": {"300 K": [767, 569, 370, 166], "600 K": [802, 604, 405, 203], "900 K": [833, 635, 437, 238]}}, "conductivity_over_relaxation_time_1e18_per_ohm_m_s": {"300 K": [0.0041, 0.041, 0.42, 4.3], "600 K": [0.0037, 0.037, 0.37, 3.6], "900 K": [0.003, 0.03, 0.3, 2.9]}, "conductivity_over_relaxation_time_by_axis_1e18_per_ohm_m_s": {"a": {"300 K": [0.0038, 0.038, 0.38, 4.1], "600 K": [0.0036, 0.036, 0.36, 3.6], "900 K": [0.003, 0.03, 0.3, 2.9]}, "c": {"300 K": [0.0048, 0.048, 0.48, 4.8], "600 K": [0.0039, 0.039, 0.39, 3.7], "900 K": [0.003, 0.03, 0.3, 2.8]}}, "fermi_level_below_the_valence_band_top_eV": {"300 K": [-0.18, -0.12, -0.06, 0.01], "600 K": [-0.4, -0.28, -0.16, -0.03], "900 K": [-0.63, -0.45, -0.27, -0.09]}, "conductivity_mass_in_electron_masses": {"300 K": [6.8, 6.8, 6.8, 6.5], "600 K": [7.6, 7.6, 7.6, 7.8], "900 K": [9.3, 9.3, 9.4, 9.8]}, "seebeck_mass_in_electron_masses": {"300 K": [9.5, 9.5, 9.3, 8.1], "600 K": [6.0, 6.0, 5.9, 5.4], "900 K": [5.0, 5.0, 5.0, 4.8]}, "highest_power_factor_over_relaxation_time_1e10_W_per_m_K2_s": {"300 K": 14, "600 K": 17, "900 K": 18}, "doping_at_that_power_factor_per_cm3": {"300 K": 1e+21, "600 K": 1e+21, "900 K": 1e+21}, "seebeck_coefficient_at_that_power_factor_microvolt_per_K": {"300 K": 181, "600 K": 214, "900 K": 248}, "gap_of_these_bands_eV": 4.74}, "ground_state": {"method": "r²SCAN", "program": "dft", "energy_above_hull_meV_per_atom": 33, "magnetic_order": "none"}, "notes_on_the_results": {"notes": ["The holes are so heavy that they may hop rather than move in bands, which the calculation assumes.", "The bands are r²SCAN's, corrected by a fit to HSE06's own levels at 36 k-points. Near the edges the fit misses a point that is left out of it by about 2 meV, on average.", "The bands have a gap of 4.74 eV, against a gap of 3.66 eV in r²SCAN with spin–orbit coupling.", "Within 0.3 eV of their top, the valence bands have maxima at the zone-boundary point k = (0, 1, 0.5) (one valley), at Γ (one valley, 0.17 eV lower), at a point near k = (0.53, −0.23, 0.17) (6 valleys, 0.19 eV lower), at Γ (one valley, 0.24 eV lower) and further off at other points. Here k is in the reciprocal axes of the conventional cell. Valleys with a barrier of under 15 meV between them count as one.", "The highest power factor is sought among the dopings of 10¹⁷ to 10²¹ per cm³ that give the coefficient the carriers' own sign, and leave the Fermi level within 0.5 eV of the gap. At 300, 600 and 900 K it is still rising at one of those limits."], "on_the_method": {"known_error": "In our only tests with gaps over 1 eV in r²SCAN, on three oxides and TiCoSb, whose gaps reach 2.2 eV, it fell short of all 14 measured coefficients, typically by a third."}}, "run_times": {"this_property": ["r²SCAN+SOC single point with band energies, 5 runs (20 atoms, 54 k-points): from 11 s (bands at 6 k-points) to 30 s (bands at 54 k-points) on 16 vCPUs (AMD EPYC), summing to 99 s.", "Gaussian-process model of a hybrid's correction to the bands, 3 runs: 1 to 2 s each on 4 vCPUs (AMD EPYC), summing to 4 s.", "HSE06+SOC single point with band energies, 3 runs (20 atoms, 3×3×3 k-mesh, light settings): from 88 s to 2.1 min (both of those: bands at 9 k-points) on 32 vCPUs (AMD EPYC), summing to 5.2 min.", "BoltzTraP2, band interpolation and Boltzmann transport (20 atoms, 20 bands, 124 irreducible k-points): 5 s on 4 vCPUs (AMD EPYC).", "BoltzTraP2, band interpolation and search for valleys (20 atoms, 20 bands, 124 irreducible k-points): 3 s on 4 vCPUs (AMD EPYC).", "Together these used 3.2 vCPU-hours."]}}